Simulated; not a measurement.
{"formula": "Cs2NaCrCl6", "space_group": "Fm-3m", "property": "refractive index and optical absorption", "method": {"name": "r²SCAN+U+rVV10 by independent particles, moved to HSE06's gap, without excitons, local fields, phonons or spin–orbit coupling", "program": "dft", "known_error": "We have no test on magnets, and in our tests on 54 other crystals with direct gaps over 1.2 eV, it missed the refractive index measured below the gap by 3% on average."}, "notes": ["In a magnet one shift for all transitions is crude, and those within an ion's own shell, which colour many such crystals, are missing.", "The onsets share the error of HSE06's gap. In our tests on 44 magnetic insulators of 3d metals, HSE06 missed the measured gap, mostly an edge of absorption, by 0.7 eV on average, and was usually too wide.", "The remaining notes are on the crystal's structure and ground state.", "In our tests on five chlorides and bromides, the gap in r²SCAN with a U was up to 1.5 eV too narrow.", "r²SCAN+U+rVV10 can choose the wrong magnetic order, or give one to a crystal that really has none."], "caution": "Some of these results are doubtful; see the notes after them.", "structure": {"cell": {"a": 10.213}, "sites": [["Cs", "8c", 0.25, 0.25, 0.25], ["Na", "4a", 0, 0, 0], ["Cr", "4b", 0.5, 0.5, 0.5], ["Cl", "24e", 0.2683, 0, 0]], "relaxed_in": "r²SCAN+U+rVV10 (U = 1 eV on Cr)", "starting_structure": "a calculated one from the Materials Project"}, "values": {"refractive_index_at_long_wavelengths": 1.77, "electronic_permittivity": 3.13, "refractive_index_at_589_nm": 1.81, "abbe_number": 29, "onset_of_direct_absorption_at_1_per_μm_eV": 4.14, "onset_above_band_gap_eV": 0.31, "onset_of_direct_absorption_at_10_per_μm_eV": 4.41, "direct_absorption_at_589_nm_per_μm": 0, "efficiency_of_an_ideal_solar_cell_0.5_μm_thick_by_direct_absorption_percent": 0.0}, "ground_state": {"method": "r²SCAN+U+rVV10", "program": "dft", "energy_above_hull_meV_per_atom": 0, "magnetic_order": "antiferromagnetic"}, "notes_on_the_results": {"notes": ["Every transition is moved up by 1.06 eV, which makes the least direct gap 3.87 eV, as in HSE06. The band gap in HSE06 is 3.83 eV, and without phonons nothing is absorbed between the two.", "The transition across r²SCAN+U+rVV10's least direct gap is forbidden or nearly so: its Kane energy 2|p|²/m is under 0.01 eV. The first transition at that point whose mean Kane energy is 1 eV or more lies 2.10 eV higher.", "The polarisations' onsets lie close together: their spread, from where one reaches 1 per μm to where all do, is 0.02 eV.", "Up to 11 eV, the mean ε₂, smoothed by 0.1 eV, has peaks of 1.8 at 4.6 eV, 5.2 at 6.2 eV, 1.9 at 7.7 eV and 3.9 at 9.7 eV.", "The order of its spins splits polarisations that the given structure makes alike, so the spread of the onsets is unsure, and the birefringence may owe something to that order.", "The remaining notes are on the crystal's structure and ground state.", "The spins lie 7.2 Å or more apart and hardly couple, so they would be paramagnetic at all but the lowest temperatures."]}, "run_times": {"this_property": ["HSE06 single point with band energies (20 atoms, 18 k-points, bands at 5 k-points, spin-polarised): 34 s on 16 vCPUs (AMD EPYC).", "r²SCAN+U+rVV10 single point with independent-particle optics (20 atoms, 108 k-points, 189 bands, k·p interpolation between the k-points, spin-polarised): 70 s on 16 vCPUs (AMD EPYC).", "r²SCAN+U+rVV10 single point with independent-particle optics (20 atoms, 108 k-points, 1 k-point for the optics, 52 empty bands, spin-polarised): 53 s on 16 vCPUs (Intel Xeon).", "Together these used 42 vCPU-minutes."]}}